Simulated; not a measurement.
{"formula": "Ni5ZnSb", "space_group": "P4/mmm", "property": "electric field gradients and quadrupole couplings", "method": {"name": "r²SCAN", "program": "our DFT code", "known_error": "In our tests on 74 crystals, none a known magnet or with a U, 83 quadrupole couplings lay typically 10% from the measured ones, but small ones can be far off, and in four salts with nearly degenerate d orbitals Fe's Mössbauer splittings were mostly 1.6 to 3 times too large."}, "notes": ["The gradients are for atoms at rest. Vzz is the tensor's principal value of largest size. A coupling is the size of eQVzz/h, for the isotope's tabulated quadrupole moment Q (Stone, IAEA, INDC(NDS)-0833, 2021). A site's number counts its element's sites in the structure's order.", "Spin–orbit coupling is left out, which can move the gradients at and beside Sb. In our tests it moved some heavy elements' by next to nothing, and Bi's in Bi₂Se₃ by over half.", "The gradients are those of the magnetic state, whose order, uneven filling of the orbitals or slight distortion can give a site a gradient or an asymmetry that the structure's symmetry forbids. Where it makes a site's atoms differ, the largest is given. An NQR line leaves out the hyperfine field of that order, which would split it."], "caution": "Some of these results are doubtful; see the notes after them.", "values": {"sites": {"Ni1": {"Vzz_1e21_V_per_m2": null}, "Ni2": {"Vzz_1e21_V_per_m2": -2.44, "asymmetry": 0.23, "isotope": "61Ni", "quadrupole_coupling_size_MHz": 9.56, "highest_NQR_line_MHz": 4.82}, "Zn": {"Vzz_1e21_V_per_m2": -0.91, "asymmetry": 0.0, "isotope": "67Zn", "quadrupole_coupling_size_MHz": 2.68, "highest_NQR_line_MHz": 0.803}, "Sb": {"Vzz_1e21_V_per_m2": -9.81, "asymmetry": 0.0, "Vzz_axis": "along c", "isotope": "121Sb", "quadrupole_coupling_size_MHz": 129, "highest_NQR_line_MHz": 38.7}}}, "structure": {"cell": {"a": 3.578, "c": 7.049}, "sites": [["Ni", "1a", 0, 0, 0], ["Ni", "4i", 0, 0.5, 0.2429], ["Zn", "1c", 0.5, 0.5, 0], ["Sb", "1b", 0, 0, 0.5]], "relaxed_in": "r²SCAN", "starting_structure": "a calculated one from the Alexandria database"}, "ground_state": {"method": "r²SCAN", "program": "our DFT code", "energy_above_hull_meV_per_atom": 69, "magnetic_order": "antiferromagnetic", "kind_of_order_is_decided_in_this_method": false}, "notes_on_the_results": {"notes": ["In 10²¹ V/m², Vzz comes out as +0.14 (asymmetry 0.00) at Ni1. That isn't given as a value, since it changes much with the k-points.", "By Löwdin's projections, Sb's p orbital along the axis of Vzz holds 1.29 electrons, and the two across it 1.19 each on average. These counts move charge from anions to cations, so they compare only between sites with like neighbours, and to about 0.03 electron. In our tests an imbalance of under 0.2 electron followed the gradient poorly.", "The gradient at Ni2 is less sure than the known error says. In our repeats of gradients over 0.3 × 10²¹ V/m² that passed our other checks, our DFT code's and VASP's sizes differed by over a quarter at 17 of 48 sites of Ni and 12 of 44 of Ir, against 4% of all others.", "At Ni2 and Zn, a coarser mesh of k-points may change the gradient by up to a quarter, or by 0.04 × 10²¹ V/m² where it is small.", "The remaining notes are on the crystal's structure and ground state.", "The magnetic order is undecided, since the lowest states are too close to rank with confidence. DFT often gives a metal weak moments that the real one lacks, so this one's may not be real."]}, "run_times": {"this_property": ["Our DFT code, r²SCAN single point with electric field gradients, 2 runs (14 atoms, spin-polarised): 22 s (484 k-points) and 42 s (972 k-points) on 16 vCPUs.", "Our DFT code, r²SCAN single point (14 atoms, 484 k-points, spin-polarised): 39 s on 16 vCPUs (AMD EPYC).", "Together these used 27 vCPU-minutes."]}}